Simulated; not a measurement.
{"fragment": "cyclo[CH2CH2CH2CHCHCH]", "formula": "C6H9", "face": "Ir(211)", "about": "Part of a network of reactions for the thermal atomic layer deposition of Ir on itself. The slab was cut from the crystal at rev-vdW-DF2's lattice (a = 3.859 Å), and is 8.5 Å thick, with its lowest 50% of atoms held. It has (111) terraces three atoms wide, between (100) steps. In rev-vdW-DF2's tests of this slab with Cl, CO and an adatom, a finer k-mesh than the energies' moved an energy of adsorption by up to 0.008 eV (0.4%), a wider cell (where the site was the same) by 0.009 eV (0.5%), and more held layers by 0.02 eV (1.2%), where the percentages are of those energies' mean size.", "method": "Plane-wave PAW DFT. rev-vdW-DF2 made the structures and vibrations, from starts that learned potentials proposed, and r²SCAN+rVV10, optB88-vdW and RPBE are single points on those structures. optB88-vdW is close kin to rev-vdW-DF2, so their agreement shows little, and RPBE has no dispersion, so it binds large fragments too weakly. A star marks what is adsorbed. Each fragment is alone in its cell on a clean face, where a film that grows is crowded and rough. Energies are electronic, with no zero-point energy unless they say so. The slab is Ir72, with its lowest 36 atoms held, in a cell of 1.09 nm² by 25 Å, with a dipole correction. Its k-mesh is 2×2 shifted for structures and 3×3 shifted for energies, which are extrapolated from a Gaussian smearing of 0.2 eV. Each energy had a search for lower electronic states. rev-vdW-DF2's also tested for a magnet, and the other methods have spin only where it found one. Free molecules and solids were relaxed in rev-vdW-DF2 too, in cells and meshes of their own, and each method has one cutoff for them and the slab. Atoms count as bonded within 1.22 times the sum of their covalent radii plus 0.1 Å, and hollows of different stacking aren't told apart. Wavenumbers are with the slab held still, so by the reduced mass the stretch of a bond to one of its atoms is too low, by up to about half where that atom is much the lighter.", "search": "The learned potential PET-MAD relaxed 112 starts, which were made by docking it at random sites. It then tried 96 changes to the lowest. Another learned potential relaxed 144 more starts. DFT relaxed 4 of the proposed structures.", "known_errors": ["Against 9 binding energies of H, O and small molecules on Ru, Rh and Ir, derived from measurements, the mean absolute error was 0.33 eV (29% of the mean size) in rev-vdW-DF2, 0.49 (43%) in r²SCAN+rVV10, 0.33 (29%) in optB88-vdW and 0.29 (25%) in RPBE. In rev-vdW-DF2, all of them were too strong. RPBE's error is mostly that of NH₃ and two alkanes, which it binds too weakly or not at all. In rev-vdW-DF2, 7 differences between them of over 0.2 eV (0.61 on average) were 25% off, and 100% had the right sign. So rev-vdW-DF2 missed our pass mark (0.2 eV and 25%, with differences under 50% off and 85% right in sign). Trends between faces are barely tested. No measured case had a halogen, a precursor or a large ligand, or was on Mo or a compound.", "A random 75 early fragments were searched again, about three times as hard and from another seed. In rev-vdW-DF2 that found a state over 0.1 eV lower (3% of a mean formation energy) in 6 of them, by at most 0.8 eV. The larger ones among them had had about 50 to 65 starts on PET-MAD, where later ones have 112."], "first_starts_that_became_something_else_on_PET-MAD": {"[CH]1[CH]2[CH2][CH2][CH2][CH]12*": 2, "cyclo[CCHCH2CH2CH2CH]* + H*": 2, "cyclo[CCH2CH2CH2CH2CH]*": 1, "cyclo[CH(C)CH2CH2CH2CH]* + H*": 1}, "formation_energy_eV": {"reaction": "6 CH4(g) → cyclo[CH2CH2CH2CHCHCH]* + 7.5 H2(g)", "rev-vdW-DF2": 2.95, "r²SCAN+rVV10": 3.3, "optB88-vdW": 2.98, "RPBE": 5.0, "range": "2.05 eV, 58% of their mean size (0.35 eV without RPBE)", "signs": "agree"}, "in_rev-vdW-DF2": {"bonded": "C to 2 Ir; C to 1 Ir (×2)", "bonds_to_the_slab_Å": {"C1–Ir(s)": [2.45, 2.46], "C3–Ir(s)": [2.12], "C14–Ir(s)": [2.12]}, "own_bonds_Å": {"C1–C3": 1.45, "C3–C5": 1.52, "C5–C8": 1.53, "C8–C11": 1.53, "C1–C14": 1.45, "C11–C14": 1.52}, "bader_charge_e": -0.04, "bader_charges_e": {"C1": -0.11, "C3": -0.1, "C5": 0.05, "C8": 0.04, "C11": 0.05, "C14": -0.1}, "work_function_eV": {"clean": 5.53, "with_it": 4.64}, "d_band_centre_of_the_bonded_atoms_when_clean_eV": -1.9, "largest_move_of_a_slab_atom_Å": 0.07, "wavenumbers_cm-1": "45 70 75 182 206 308 325 434 452 513 540 660 796 811 825 844 882 917 918 994 1014 1045 1068 1104 1124 1179 1230 1274 1299 1301 1331 1350 1372 1396 1412 1420 2729 2880 2884 2960 2962 2970 2989 2993 3063", "poses_and_their_eV_above_it_on_the_structures_mesh": [["C to 2 Ir; C to 1 Ir (×2)", 0.0], ["C to 2 Ir; C to 1 Ir (×2)", 0.08], ["C to 2 Ir; C to 1 Ir (×2)", 0.16]], "structure_Å": "C1 0.00 0.00 1.95; H2 0.69 0.84 1.84; C3 -1.40 0.30 2.18; H4 -1.59 1.33 2.50; C5 -2.24 -0.74 2.92; H6 -3.30 -0.62 2.66; H7 -2.15 -0.52 4.00; C8 -1.77 -2.17 2.68; H9 -2.34 -2.87 3.32; H10 -2.02 -2.47 1.63; C11 -0.28 -2.34 2.92; H12 -0.07 -2.21 4.00; H13 0.05 -3.36 2.66; C14 0.57 -1.32 2.18; H15 1.62 -1.29 2.50; Ir(s) 0.62 -1.44 0.06; Ir(s) -1.55 0.33 0.06"}, "run_times": ["a search for a fragment's poses with the learned potential PET-MAD (87 atoms): 496 s on 16 vCPUs (AMD EPYC).", "relaxations with a learned potential, and not DFT (87 atoms): 24 s on one shared H100.", "rev-vdW-DF2 relaxation of a slab, 5 runs (72 to 87 atoms): 37 to 274 s each on 16 vCPUs (AMD EPYC).", "rev-vdW-DF2 single point on a slab, with a search for lower electronic states, 3 runs (72 to 87 atoms): 23 to 997 s each on 16 vCPUs (AMD EPYC, Intel Xeon).", "r²SCAN+rVV10 single point on a slab, with a search for lower electronic states, 2 runs (72 to 87 atoms): 120 to 376 s each on 16 vCPUs (AMD EPYC).", "optB88-vdW single point on a slab, with a search for lower electronic states, 2 runs (72 to 87 atoms): 48 to 140 s each on 16 vCPUs (AMD EPYC, Intel Xeon).", "RPBE single point on a slab, with a search for lower electronic states, 2 runs (72 to 87 atoms): 37 to 49 s each on 16 vCPUs (AMD EPYC).", "rev-vdW-DF2 force constants of an adsorbate by finite differences in the DFT code, 3 runs (87 atoms): 480 to 562 s each on 16 vCPUs (AMD EPYC)."]}